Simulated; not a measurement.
{"formula": "Ga2MoO4(SeO3)2", "space_group": "Pnma", "property": "band gap", "method": {"name": "HSE06, without phonons or spin–orbit coupling, but for the values that name the coupling", "program": "dft"}, "notes": ["HSE06's band edges were sought on its k-mesh, at points where the ground state's bands lie at or near their edges, and where its own levels pointed to a narrower gap. So a place that symmetry doesn't fix is usually taken from those bands, and is only rough.", "Coordinates of k are in the reciprocal axes of the conventional cell."], "structure": {"cell": {"a": 8.802, "b": 6.034, "c": 15.056}, "sites": [["Ga", "8d", 0.0025, 0.0061, 0.1478], ["Mo", "4c", 0.333, 0.25, 0.1634], ["Se", "4c", 0.2723, 0.25, 0.4931], ["Se", "4c", 0.3109, 0.25, 0.8076], ["O", "4c", 0.1101, 0.25, 0.7991], ["O", "4c", 0.1314, 0.25, 0.1101], ["O", "4c", 0.4051, 0.25, 0.5813], ["O", "4c", 0.4094, 0.25, 0.28], ["O", "8d", 0.0838, 0.5268, 0.6147], ["O", "8d", 0.1619, 0.5285, 0.9364], ["O", "8d", 0.161, 0.5285, 0.2395]], "relaxed_in": "r²SCAN", "starting_structure": "a measured one from the Crystallography Open Database"}, "values": {"band_gap_eV": 4.95, "gap_type": "indirect, but nearly direct", "valence_top_at": "Γ", "conduction_bottom_at": "near k = (0, 0.27, 0)", "least_direct_gap_eV": 4.96, "least_direct_gap_at": "Γ", "band_gap_with_spin_orbit_eV": 4.95}, "ground_state": {"method": "r²SCAN", "program": "dft", "energy_above_hull_meV_per_atom": 0, "band_gap_eV": 3.93, "magnetic_order": "none"}, "notes_on_the_results": {"notes": ["At their nearest, the two edges' k-points lie 0.28 Å⁻¹ apart.", "Spin–orbit coupling doesn't change the gap in r²SCAN on this structure, and so is taken not to change HSE06's."], "on_the_method": {"known_error": "In our tests on 35 oxides of early transition metals to which it gave over 4 eV, HSE06's gap was always wider than the measured one, mostly an edge of absorption, by 1.0 eV on average."}}, "run_times": {"this_property": ["HSE06 single point with band energies (60 atoms, 8 k-points, bands at 5 k-points): 83 s on 32 vCPUs (AMD EPYC).", "r²SCAN+SOC single point with band energies (60 atoms, 12 k-points, with a search for the band edges over many further k-points): 81 s on 16 vCPUs (AMD EPYC).", "Together these used 66 vCPU-minutes.", "Of these, the runs added for a study of the band edges with spin–orbit coupling (methods run: r²SCAN+SOC) used 22 vCPU-minutes.", "A calculation may also rest on runs that weren't added for it."]}}